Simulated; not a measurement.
{"series": "P adatoms on faces of Pd", "what_changes": "the face", "about": "These values are gathered from the members' own records, and the series may have further members that aren't given here. A pair of members is compared in the methods that have both. The methods disagree on it if two put it in opposite orders, each by more than any stated margin, and it's otherwise too close to tell if one is within that margin. Signs are counted likewise. A percentage is null where the mean size is within the margin. Agreement between methods doesn't show that they're right.", "quantities": [{"quantity": "barrier for hopping, in the easiest direction, in eV", "methods_and_checks": ["Plane-wave PAW in the DFT code. Sites and paths were searched on a learned potential that was corrected to each member's first method, and were converged in every semilocal one, while any hybrid's values are single points. A barrier for hopping is the highest saddle on the lowest route that was found from the adatom's lowest site to a copy of it, less that site's energy. On flat faces, mostly of metals, r²SCAN+rVV10's barriers have a median error of 26% against 87 measurements, which misses our mark of 20%."], "members": [{"member": "Pd(100)", "note": "Its own record lists a doubt.", "r²SCAN+rVV10": 1.034, "RPBE": 0.85}, {"member": "Pd(111)", "note": "Its own record lists a doubt.", "PBEsol": 0.292, "r²SCAN+rVV10": 0.291, "RPBE": 0.251}], "agreement": {"margin": 0.02, "all methods": {"on_each_member's_sign": {"agree": 2, "disagree": 0}, "on_each_pair's_order": {"agree": 1, "disagree": 0}}, "RPBE against r²SCAN+rVV10": {"on_each_member's_sign": {"agree": 2, "disagree": 0}, "on_each_pair's_order": {"agree": 1, "disagree": 0}, "mean_difference": -0.112, "mean_absolute_difference_as_percent_of_the_mean_size": 16.9, "mean_absolute_difference_in_changes_between_members_as_percent_of_their_mean_size": 19.4}}}, {"quantity": "adsorption energy, in eV", "methods_and_checks": ["Plane-wave PAW in the DFT code. Sites and paths were searched on a learned potential that was corrected to each member's first method, and were converged in every semilocal one, while any hybrid's values are single points. An adsorption energy is from the clean slab and the free atom, and is negative where the atom binds. Against 26 measured adsorption energies of metal atoms, nearly all on metals, r²SCAN+rVV10's median error is 26% (0.53 eV; always guessing the measured median gives 15%), and it binds too strongly in 21. That misses our mark of 10%."], "members": [{"member": "Pd(100)", "note": "Its own record lists a doubt.", "PBEsol": -6.965, "r²SCAN+rVV10": -6.451, "RPBE": -5.811}, {"member": "Pd(111)", "note": "Its own record lists a doubt.", "PBEsol": -5.991, "r²SCAN+rVV10": -5.495, "RPBE": -4.91}], "agreement": {"margin": 0.02, "all methods": {"on_each_member's_sign": {"agree": 2, "disagree": 0}, "on_each_pair's_order": {"agree": 1, "disagree": 0}}, "r²SCAN+rVV10 against PBEsol": {"on_each_member's_sign": {"agree": 2, "disagree": 0}, "on_each_pair's_order": {"agree": 1, "disagree": 0}, "mean_difference": 0.505, "mean_absolute_difference_as_percent_of_the_mean_size": 7.8, "mean_absolute_difference_in_changes_between_members_as_percent_of_their_mean_size": 1.8}, "RPBE against PBEsol": {"on_each_member's_sign": {"agree": 2, "disagree": 0}, "on_each_pair's_order": {"agree": 1, "disagree": 0}, "mean_difference": 1.12, "mean_absolute_difference_as_percent_of_the_mean_size": 17.3, "mean_absolute_difference_in_changes_between_members_as_percent_of_their_mean_size": 7.5}}}]}